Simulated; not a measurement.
{"formula": "RbPbRhCl6", "space_group": "P312", "property": "spin–orbit splittings at the band edges", "method": {"name": "r²SCAN with spin–orbit coupling", "program": "dft", "known_error": "In our tests on 11 semiconductors with no atom heavier than tellurium, r²SCAN's split-off energies were typically 5% under the measured ones (in Carrier and Wei, arXiv:cond-mat/0403409), while its gaps are usually too narrow, and its spin splittings have had only one test against measurement (Sakano et al., arXiv:1205.3005)."}, "notes": ["The bands, and so the gap, were made self-consistent with spin–orbit coupling, with no atom moved.", "Coordinates of k are in the reciprocal axes of the conventional cell.", "The remaining notes are on the crystal's structure and ground state.", "In our tests on compounds of Rh, Ir, Pd, Pt or Au with oxygen or a halogen, the gap in r²SCAN+rVV10 was typically 30 to 50% narrower than HSE06's, which may itself be too wide."], "values": {"r²SCAN_gap_without_the_coupling_eV": 1.8, "r²SCAN_gap_with_the_coupling_eV": 1.76, "valence_top_at": "near k = (0.08, 0.04, 0.5)", "conduction_bottom_at": "near k = (0.46, 0, 0.5)", "valence_spin_splitting_meV": 53, "valence_spin_splitting_coefficient_α_eV_Å": 0.24, "conduction_spin_splitting_meV": 6, "conduction_spin_splitting_coefficient_α_eV_Å": 0.07}, "structure": {"cell": {"a": 6.936, "c": 6.703}, "sites": [["Rb", "1a", 0, 0, 0], ["Pb", "1d", "1/3", "2/3", 0.5], ["Rh", "1f", "2/3", "1/3", 0.5], ["Cl", "6l", 0.395, 0.0575, 0.7081]], "relaxed_in": "r²SCAN+rVV10", "starting_structure": "a calculated one from the Alexandria database"}, "ground_state": {"method": "r²SCAN+rVV10", "program": "dft", "energy_above_hull_meV_per_atom": 88, "magnetic_order": "none"}, "notes_on_the_results": {"notes": ["Without the coupling, neither edge is a threefold level that lies clear of the other bands, so no split-off energy is given.", "Spins at the valence edge: the band's two branches lie 53 meV apart. The edge lies 0.115 Å⁻¹ from A, where time reversal makes them meet, and 14 meV higher than the band there. Near A they part by 2αk, with a linear coefficient α of 0.24 eV Å across [0 0 1] and next to nothing along it. The spins point towards the point or away from it, in a radial pattern. Their component along any one axis makes up at most 50% of their squared length, with each direction of k weighted by its splitting squared. Rashba's pattern makes up 0% of the spins' squared length, with the same weights.", "Spins at the conduction edge: the band's two branches lie 6.1 meV apart. The edge lies 0.044 Å⁻¹ from L, where time reversal makes them meet, and 1.0 meV lower than the band there. Near L they part by 2αk, with a linear coefficient α of 0.07 eV Å along [2 1 0], under 0.05 roughly along [0 1 −2], and next to nothing at right angles to both. The spins point towards the point or away from it, in a radial pattern, one way where k lies roughly along [0 2 −1] and the other way where it lies across that. Their component along any one axis makes up at most 87% of their squared length, with each direction of k weighted by its splitting squared. The points that are equivalent to it, or nearly, have other axes, and over them all the share is 50%. Rashba's pattern makes up 5% of the spins' squared length, with the same weights."]}, "run_times": {"this_property": ["r²SCAN single point, 2 runs (9 atoms): 12 s (4×4×4 k-mesh) and 20 s (150 k-points) on 4 vCPUs (Intel Xeon).", "r²SCAN single point with band energies, 3 runs (9 atoms, 4×4×4 k-mesh): from 14 s (bands at 6 k-points) to 28 s (bands at 35 k-points) on 4 vCPUs (Intel Xeon), summing to 65 s.", "r²SCAN+SOC single point with band energies (9 atoms, 4×4×4 k-mesh, with a search for the band edges over many further k-points): 19 s on 16 vCPUs (AMD EPYC).", "Together these used 12 vCPU-minutes."]}}